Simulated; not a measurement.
{"series": "added HF (1/3 for each (1×1) cell), on H-ended (111) faces of the class: group IV", "what_changes": "the material, and with it the slab's cell and thickness", "about": "These values are gathered from the members' own records, and the series may have further members that aren't given here. A pair of members is compared in the methods that have both. The methods disagree on it if two put it in opposite orders, each by more than any stated margin, and it's otherwise too close to tell if one is within that margin. Signs are counted likewise. A percentage is null where the mean size is within the margin. Agreement between methods doesn't show that they're right.", "quantities": [{"quantity": "the mean energy of HF(g) → HF(surface, split or whole), in eV", "methods_and_checks": ["r²SCAN+rVV10, on the lowest structures that a search on learned potentials and DFT's relaxations found. A mean or a change counts from the starting surface. RPBE, rev-vdW-DF2 and HSE06 are single points on the r²SCAN+rVV10 structures and lattice, and of those only rev-vdW-DF2 has dispersion. The cell keeps the untreated lattice, so a modified layer can be strained. Energies have no zero-point, thermal or spin–orbit terms, and none is a barrier. Against measurements, r²SCAN+rVV10 overbound atoms on metals by a mean 12% of their bonds (28% for halogens), where RPBE erred by 5%, and its shifts of levels were off by 38%. Both missed our marks. No binding energy was checked on a semiconductor."], "members": [{"member": "Ge(111), with one H on each top Ge atom, at 2.4 per nm²", "note": "Back bonds broken in the cell: 1. Added atoms that lie beneath a neighbour, other than H on N, O or a halogen: 0. Atoms other than H, N, O, S and halogens that lie over 1.2 Å from the starting places that they best match: 1 Ge (up to 1.2 Å). Still whole: 2 of the 3 HF. A whole HF that only dispersion holds didn't count, and might be lower.", "r²SCAN+rVV10": -0.25, "RPBE": -0.02, "rev-vdW-DF2": -0.22, "HSE06": -0.09}, {"member": "Si(111), with one H on each top Si atom, at 2.6 per nm²", "note": "Back bonds broken in the cell: 3. Added atoms that lie beneath a neighbour: 0. Atoms other than H, N, O, S and halogens that lie over 1.2 Å from the starting places that they best match: 1 Si (up to 4.1 Å; 1 lifted by over 1.5 Å, and at most 3.2). Still whole: 0 of the 3 HF.", "r²SCAN+rVV10": -1.14, "RPBE": -0.76, "rev-vdW-DF2": -1.03, "HSE06": -0.93}], "agreement": {"margin": 0.03, "all methods": {"on_each_member's_sign": {"agree": 1, "disagree": 0, "too_close_to_tell": 1}, "on_each_pair's_order": {"agree": 1, "disagree": 0}}, "RPBE against r²SCAN+rVV10": {"on_each_member's_sign": {"agree": 1, "disagree": 0, "too_close_to_tell": 1}, "on_each_pair's_order": {"agree": 1, "disagree": 0}, "mean_difference": 0.305, "mean_absolute_difference_as_percent_of_the_mean_size": 43.9, "mean_absolute_difference_in_changes_between_members_as_percent_of_their_mean_size": 16.9}, "rev-vdW-DF2 against r²SCAN+rVV10": {"on_each_member's_sign": {"agree": 2, "disagree": 0}, "on_each_pair's_order": {"agree": 1, "disagree": 0}, "mean_difference": 0.07, "mean_absolute_difference_as_percent_of_the_mean_size": 10.1, "mean_absolute_difference_in_changes_between_members_as_percent_of_their_mean_size": 9.0}, "HSE06 against r²SCAN+rVV10": {"on_each_member's_sign": {"agree": 2, "disagree": 0}, "on_each_pair's_order": {"agree": 1, "disagree": 0}, "mean_difference": 0.185, "mean_absolute_difference_as_percent_of_the_mean_size": 26.6, "mean_absolute_difference_in_changes_between_members_as_percent_of_their_mean_size": 5.6}}}, {"quantity": "the rise of the vacuum level over the slab's inside, in eV", "methods_and_checks": ["r²SCAN+rVV10, on the lowest structures that a search on learned potentials and DFT's relaxations found. A mean or a change counts from the starting surface. RPBE, rev-vdW-DF2 and HSE06 are single points on the r²SCAN+rVV10 structures and lattice, and of those only rev-vdW-DF2 has dispersion. The cell keeps the untreated lattice, so a modified layer can be strained. Energies have no zero-point, thermal or spin–orbit terms, and none is a barrier. Against measurements, r²SCAN+rVV10 overbound atoms on metals by a mean 12% of their bonds (28% for halogens), where RPBE erred by 5%, and its shifts of levels were off by 38%. Both missed our marks. No binding energy was checked on a semiconductor. A rebuilt layer's shift of levels depends on the structure that its search ended in, which all the methods share. In 76 such layers a second search moved it by a mean 22% (0.24 eV) in r²SCAN+rVV10, and by up to 2 eV, with a change of sign. It moved 78 plain overlayers' shifts by a mean 4%, and seven of those by 0.05 to 0.5 eV."], "members": [{"member": "Ge(111), with one H on each top Ge atom, at 2.4 per nm²", "r²SCAN+rVV10": 0.74, "RPBE": 0.72, "rev-vdW-DF2": 0.72, "HSE06": 0.76}, {"member": "Si(111), with one H on each top Si atom, at 2.6 per nm²", "r²SCAN+rVV10": 0.51, "RPBE": 0.49, "rev-vdW-DF2": 0.5, "HSE06": 0.55}], "agreement": {"margin": 0.03, "all methods": {"on_each_member's_sign": {"agree": 2, "disagree": 0}, "on_each_pair's_order": {"agree": 1, "disagree": 0}}, "RPBE against r²SCAN+rVV10": {"on_each_member's_sign": {"agree": 2, "disagree": 0}, "on_each_pair's_order": {"agree": 1, "disagree": 0}, "mean_difference": -0.02, "mean_absolute_difference_as_percent_of_the_mean_size": 3.2, "mean_absolute_difference_in_changes_between_members_as_percent_of_their_mean_size": 0.0}, "rev-vdW-DF2 against r²SCAN+rVV10": {"on_each_member's_sign": {"agree": 2, "disagree": 0}, "on_each_pair's_order": {"agree": 1, "disagree": 0}, "mean_difference": -0.015, "mean_absolute_difference_as_percent_of_the_mean_size": 2.4, "mean_absolute_difference_in_changes_between_members_as_percent_of_their_mean_size": 4.3}, "HSE06 against r²SCAN+rVV10": {"on_each_member's_sign": {"agree": 2, "disagree": 0}, "on_each_pair's_order": {"agree": 1, "disagree": 0}, "mean_difference": 0.03, "mean_absolute_difference_as_percent_of_the_mean_size": 4.8, "mean_absolute_difference_in_changes_between_members_as_percent_of_their_mean_size": 8.7}}}]}